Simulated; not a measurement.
{"formula": "Rb2Te2", "space_group": "P-62m", "property": "effective masses", "method": {"name": "r²SCAN+rVV10 without spin–orbit coupling or phonons, as the bare bands' conductivity masses, averaged over each edge's carriers at 300 K", "program": "The DFT code and BoltzTraP2 26.3.1", "known_error": "In our tests against HSE06 with spin–orbit coupling, r²SCAN's mean masses were 8% off for the electrons of 12 semiconductors and 13% off for the holes of nine, which were mostly too light."}, "notes": ["A carrier's mass is the harmonic mean over directions.", "The distance to the next band is the least at one k-point, among the states within 0.1 eV of the edge.", "Spin–orbit coupling on its heavy atoms can change the masses markedly.", "Spin–orbit coupling splits a degenerate valence top, and can make the holes' density-of-states mass lighter.", "The remaining notes are on the crystal's structure and ground state.", "A real form can lie above another if it is made at high pressure or temperature. DFT can also misrank two forms, as r²SCAN puts rutile above anatase, and hcp Co above bcc.", "Without spin–orbit coupling, a narrow gap in r²SCAN+rVV10 of a compound of Sb, Te, Hg or Tl can be too wide as well as too narrow.", "With spin–orbit coupling a gap in r²SCAN+rVV10 is usually too narrow, so it needn't be nearer the real one than the gap without."], "caution": "The crystal's structure or ground state is in some doubt; see the notes after the results.", "values": {"electron_mass_mₑ": 0.28, "electron_masses_by_direction_mₑ": {"in the ab plane": 4.5, "along c": 0.098}, "electron_density_of_states_mass_mₑ": 1.0, "effective_density_of_conduction_states_at_300_K_per_cm3": 2.6e+19, "conduction_bottom_at": "A", "distance_to_the_next_conduction_band_eV": 0.05, "hole_mass_mₑ": 1.5, "hole_masses_by_direction_mₑ": {"in the ab plane": 3.4, "along c": 0.7}, "hole_density_of_states_mass_mₑ": 2.8, "effective_density_of_valence_states_at_300_K_per_cm3": 1.2e+20, "valence_top_at": "Γ", "distance_to_the_next_valence_band_eV": 0.0}, "structure": {"cell": {"a": 9.911, "c": 6.579}, "sites": [["Rb", "3f", 0.3192, 0, 0], ["Rb", "3g", 0.6531, 0, 0.5], ["Te", "2e", 0, 0, 0.2876], ["Te", "4h", "1/3", "2/3", 0.2135]], "relaxed_in": "r²SCAN+rVV10", "starting_structure": "a calculated one from the Materials Project"}, "ground_state": {"method": "r²SCAN+rVV10", "program": "dft", "energy_above_hull_meV_per_atom": 31, "magnetic_order": "none"}, "notes_on_the_results": {"notes": ["Two bands meet at the valence top.", "The remaining notes are on the crystal's structure and ground state.", "The crystal lies 31 meV per atom above another structure of this formula, one from the Materials Project in space group Pbam."]}, "run_times": {"this_property": ["r²SCAN+rVV10 single point with band energies, 6 runs (12 atoms, 80 k-points): from 11 s (bands at 20 k-points) to 69 s (bands at 320 k-points) on 16 vCPUs (AMD EPYC), summing to 4.4 min.", "BoltzTraP2, band interpolation and Boltzmann transport (12 atoms, 9 bands, 581 irreducible k-points): 12 s on 4 vCPUs (Intel Xeon).", "Together these used 71 vCPU-minutes."]}}